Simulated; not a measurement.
{"material": "amorphous SiO₂/largely crystalline HfO₂ with an oxide layer of 75% Lu and 25% Pm", "family": "dipole layers between amorphous silica and largely crystalline hafnia", "design": {"dopant": "Pm", "codopant": "Lu", "share": 75}, "added_cations_1e14_per_cm2": {"Lu": 5.44, "Pm": 1.81}, "method": "Learned potentials made this structure. NEP89 quenched the two films, and PET-MAD relaxed them, and then, with every mass set to 25 u, melted the middle of the stack at 5000 K, held it at 3200 K for 4.5 ps, cooled it to 1400 K in 9 ps and then to 100 K, and relaxed it. r²SCAN in our DFT code at 500 eV (PAW, Γ point, dipole correction) then relaxed it for up to 12 steps, towards 0.12 eV/Å. Atoms tagged 0 stayed where the potentials put them, and those tagged 2 moved as one body. The undoped stacks' and crystalline oxides' values were calculated beforehand in our DFT code, with the same PAW files. A threshold shift is the vacuum step of a blank, which is the same stack with a layer of HfO₂, less this stack's. The learned potential is poor for open 4f shells, so it melted La in place of Pm, and only the DFT relaxation tells the two apart. There Pm is trivalent, with its 4f electrons held in the core, so their levels are left out of the gap.", "check_against_measurements": "This method missed its check: for six elements, differences between mean shifts were 0.32 V off, where 0.25 was allowed and predicting no change gives 0.44. That supports a large change's direction, and not its size. The other quantities are unchecked. No measured shift was compared for Lu. No measured shift was compared for Pm.", "limits": "There is no silicon channel, gate metal or fixed charge, and the layer was put at the interface by hand. The potentials have no explicit long-range electrostatics. PET-MAD's energies favour large dipoles more than r²SCAN's do, so it probably exaggerates differences between layers. The slab's free faces can set its gap. The melt's height is fixed by an assumed volume for each oxide, which the added thickness mostly repeats.", "note": "This is one small glass. Its step scatters from glass to glass by 0.6 to 1.2 V, depending on the layer, so only the mean of many is a prediction. A state's shares are as our DFT code divides it among the atoms, and another division would give other shares.", "caution": "Some of these results are doubtful; see the notes after them.", "zero_of_the_shifts": "The blank only adds HfO₂ to HfO₂, which should shift nothing, yet its vacuum step lies 0.26 ± 0.05 V from that of the stack with no layer, for an unknown cause. So the zero of these shifts is unsure by about that much, and those from the blank were mostly more negative than the measured ones.", "threshold_shift_of_all_cells_V": {"mean": -0.288, "standard_error": 0.068, "cells": 128, "mean_from_the_stack_with_no_layer": -0.024}, "r2SCAN": {"vacuum_step_hafnia_less_silica_eV": -0.176, "slab_gap_eV": 3.931, "highest_filled_state_shares": {"O": 0.95, "Si": 0.0, "Hf": 0.05, "Lu": 0.0, "Pm": 0.0}, "lowest_empty_state_shares": {"O": 0.57, "Si": 0.04, "Hf": 0.29, "Lu": 0.08, "Pm": 0.03}, "threshold_shift_V": -0.598, "largest_force_left_eV_per_angstrom": 0.034, "dopants": {"Lu": {"effective_coordination_number": 5.1, "oxygen_bond_angstrom": 2.197, "share_of_its_oxygens_on_Si": 0.42, "share_of_its_oxygens_on_Hf": 0.69}, "Pm": {"effective_coordination_number": 5.94, "oxygen_bond_angstrom": 2.388, "share_of_its_oxygens_on_Si": 0.25, "share_of_its_oxygens_on_Hf": 0.83}}, "Si_O_Si_bridges": 42, "oxygens_on_one_Si": 12, "O_O_bonds": 0}, "structure_from_the_learned_potentials": {"cell_angstrom": [10.5, 10.5, 29.0], "elements": "O O O O O O Si O O O O Si O Si O O O O O O Si Si O O O Si O O Si Si O O Si O O O Si Si O O O Si O Si O Si O O O O O Si Si Si O O Si Si O Si O Si O Si O O O Si O O O Si O O O Hf O O O Hf Hf Hf O O O Hf Hf O O O O O O O O O O O Hf O O Hf O Hf O Hf O O Hf Hf O O Hf O O Hf Hf Hf O O O O O Hf Hf Hf O O O O O O Hf O O O Hf Hf O O Hf Hf O O Lu O Pm Lu O Lu Pm O O Lu O Lu O Lu O O O O O O", "tags": "10001101011011010100010001101011110100110100101110011000110110110010001012112222121121221212222111111221211221212112211222212111121221121112221211111111111111111111", "positions_angstrom": [[1.626, 6.886, 13.115], [0.661, 9.747, 8.308], [6.392, 0.08, 6.043], [7.056, 6.276, 7.933], [9.989, 2.13, 12.234], [6.586, 4.39, 9.798], [3.548, 4.322, 8.555], [1.521, 5.505, 15.278], [1.014, 5.761, 5.685], [1.883, 9.104, 10.653], [5.394, 0.4, 12.712], [2.032, 4.522, 5.984], [3.399, 7.824, 9.151], [6.118, 8.803, 9.891], [0.21, 8.219, 6.19], [8.767, 2.253, 9.677], [8.786, 9.761, 7.033], [3.74, 5.325, 9.756], [6.623, 9.384, 8.458], [3.448, 2.837, 9.202], [7.683, 5.137, 8.864], [3.273, 9.286, 9.845], [4.848, 4.446, 7.586], [6.923, 8.059, 6.108], [3.56, 4.6, 5.332], [10.103, 6.627, 9.643], [5.142, 3.606, 11.93], [0.083, 6.417, 8.097], [0.474, 9.448, 9.906], [8.781, 2.547, 8.058], [7.116, 9.195, 11.096], [3.986, 6.915, 11.745], [0.431, 0.753, 12.3], [1.97, 1.161, 12.572], [0.452, 0.403, 5.93], [0.277, 4.668, 13.159], [10.4, 6.648, 6.487], [6.131, 1.59, 6.611], [0.543, 6.046, 10.848], [7.451, 9.702, 13.631], [1.228, 3.154, 5.535], [0.317, 6.17, 12.455], [7.602, 1.926, 7.17], [0.953, 1.858, 6.496], [9.943, 8.207, 9.962], [5.069, 4.354, 5.979], [8.697, 5.88, 9.883], [4.756, 9.543, 10.436], [7.94, 3.629, 11.877], [2.431, 1.623, 7.106], [10.278, 2.245, 7.55], [1.466, 4.222, 14.21], [8.655, 2.26, 11.301], [3.51, 1.493, 8.298], [5.62, 2.829, 5.659], [5.017, 1.381, 7.764], [6.866, 10.308, 12.246], [6.509, 4.316, 11.417], [8.871, 6.285, 6.0], [4.218, 6.811, 10.185], [10.47, 0.166, 10.827], [7.275, 6.494, 6.342], [6.518, 5.677, 12.285], [1.739, 7.088, 14.738], [2.263, 4.556, 7.596], [8.531, 4.134, 7.926], [7.647, 1.102, 11.718], [10.399, 9.663, 6.863], [6.222, 5.468, 5.587], [3.064, 0.186, 9.107], [10.24, 10.332, 13.489], [7.186, 9.444, 6.922], [2.832, 9.42, 18.263], [4.078, 10.127, 23.655], [4.102, 1.462, 20.042], [0.936, 0.189, 18.214], [9.315, 2.48, 21.654], [7.575, 7.687, 23.61], [7.58, 10.13, 23.658], [5.826, 3.728, 23.238], [7.7, 5.105, 18.542], [7.577, 1.069, 22.133], [0.451, 8.986, 19.102], [7.652, 6.387, 20.02], [4.076, 2.434, 23.605], [7.293, 7.955, 16.845], [4.081, 6.314, 22.132], [9.328, 10.45, 21.844], [8.117, 3.69, 15.214], [4.075, 4.877, 23.663], [9.388, 1.175, 17.877], [2.321, 2.474, 21.653], [0.581, 4.874, 23.668], [9.323, 7.728, 21.652], [5.83, 10.451, 21.841], [0.533, 1.202, 19.965], [7.597, 3.639, 19.87], [2.369, 1.645, 17.974], [2.186, 7.856, 19.528], [8.742, 6.678, 17.662], [2.75, 4.264, 17.817], [5.83, 8.979, 23.23], [5.823, 2.477, 21.65], [3.906, 8.562, 16.765], [7.576, 4.879, 23.667], [9.446, 2.586, 19.508], [3.692, 10.178, 15.558], [0.571, 2.432, 23.608], [9.325, 3.729, 23.242], [5.786, 2.562, 19.598], [5.829, 5.198, 21.848], [6.007, 4.49, 17.622], [7.578, 6.317, 22.138], [7.506, 1.138, 19.781], [9.206, 3.937, 17.918], [2.331, 8.976, 23.23], [0.581, 6.311, 22.135], [6.278, 3.238, 15.911], [7.712, 9.066, 18.55], [2.337, 7.723, 21.646], [7.57, 2.436, 23.61], [4.085, 7.685, 23.603], [9.329, 5.202, 21.855], [2.58, 2.884, 19.532], [4.077, 1.065, 22.13], [9.248, 8.653, 14.373], [4.345, 4.007, 19.695], [4.702, 2.162, 14.88], [0.685, 3.698, 19.518], [0.586, 7.682, 23.602], [5.93, 1.843, 17.717], [2.329, 5.196, 21.845], [9.328, 8.98, 23.235], [2.896, 4.013, 13.475], [1.111, 2.936, 15.11], [0.579, 10.123, 23.661], [7.456, 0.413, 17.807], [4.21, 5.575, 18.313], [3.857, 6.634, 19.954], [2.326, 10.448, 21.842], [0.576, 1.064, 22.135], [2.327, 3.728, 23.238], [5.393, 7.102, 17.331], [5.83, 7.726, 21.646], [2.66, 1.512, 15.922], [0.872, 0.405, 16.225], [0.667, 5.262, 17.716], [4.47, 5.521, 13.217], [9.471, 6.912, 12.992], [5.702, 0.163, 14.891], [9.56, 1.598, 15.306], [0.481, 7.946, 15.248], [5.813, 4.867, 14.783], [7.852, 5.403, 13.952], [5.906, 9.495, 16.684], [9.172, 7.878, 19.54], [7.818, 7.233, 15.022], [3.926, 2.067, 12.748], [7.278, 1.318, 15.776], [3.261, 7.469, 15.103], [5.776, 7.228, 9.86], [0.631, 6.551, 19.837], [8.623, 9.478, 16.093], [2.651, 6.922, 17.726]]}, "structure_after_r2SCAN": {"cell_angstrom": [10.5, 10.5, 29.0], "elements": "O O O O O O Si O O O O Si O Si O O O O O O Si Si O O O Si O O Si Si O O Si O O O Si Si O O O Si O Si O Si O O O O O Si Si Si O O Si Si O Si O Si O Si O O O Si O O O Si O O O Hf O O O Hf Hf Hf O O O Hf Hf O O O O O O O O O O O Hf O O Hf O Hf O Hf O O Hf Hf O O Hf O O Hf Hf Hf O O O O O Hf Hf Hf O O O O O O Hf O O O Hf Hf O O Hf Hf O O Lu O Pm Lu O Lu Pm O O Lu O Lu O Lu O O O O O O", "tags": "10001101011011010100010001101011110100110100101110011000110110110010001012112222121121221212222111111221211221212112211222212111121221121112221211111111111111111111", "positions_angstrom": [[1.73, 6.79, 13.039], [0.661, 9.747, 8.308], [6.392, 0.08, 6.043], [7.056, 6.276, 7.933], [10.093, 2.194, 12.143], [6.586, 4.38, 9.776], [3.548, 4.322, 8.555], [1.519, 5.478, 15.252], [1.014, 5.761, 5.685], [1.914, 9.058, 10.63], [5.498, 0.383, 12.635], [2.032, 4.522, 5.984], [3.437, 7.818, 9.107], [6.131, 8.787, 9.881], [0.21, 8.219, 6.19], [8.767, 2.235, 9.662], [8.786, 9.761, 7.033], [3.734, 5.331, 9.751], [6.623, 9.384, 8.458], [3.448, 2.837, 9.202], [7.683, 5.137, 8.864], [3.295, 9.272, 9.818], [4.848, 4.446, 7.586], [6.923, 8.059, 6.108], [3.56, 4.6, 5.332], [10.111, 6.613, 9.642], [5.173, 3.59, 11.879], [0.083, 6.417, 8.097], [0.502, 9.428, 9.907], [8.781, 2.547, 8.058], [7.174, 9.19, 11.025], [4.027, 6.922, 11.721], [0.478, 0.792, 12.284], [2.025, 1.153, 12.578], [0.452, 0.403, 5.93], [0.325, 4.633, 13.111], [10.4, 6.648, 6.487], [6.131, 1.59, 6.611], [0.592, 5.989, 10.783], [7.505, 9.588, 13.563], [1.228, 3.154, 5.535], [0.398, 6.123, 12.393], [7.602, 1.926, 7.17], [0.953, 1.858, 6.496], [9.966, 8.192, 9.975], [5.069, 4.354, 5.979], [8.7, 5.878, 9.88], [4.77, 9.526, 10.421], [7.961, 3.625, 11.849], [2.431, 1.623, 7.106], [10.278, 2.245, 7.55], [1.499, 4.191, 14.184], [8.714, 2.269, 11.287], [3.51, 1.493, 8.298], [5.62, 2.829, 5.659], [5.017, 1.381, 7.764], [6.964, 10.276, 12.203], [6.523, 4.322, 11.394], [8.871, 6.285, 6.0], [4.237, 6.803, 10.163], [10.534, 0.156, 10.825], [7.275, 6.494, 6.342], [6.544, 5.686, 12.247], [1.834, 7.03, 14.656], [2.263, 4.556, 7.596], [8.531, 4.134, 7.926], [7.798, 1.064, 11.756], [10.399, 9.663, 6.863], [6.222, 5.468, 5.587], [3.064, 0.186, 9.107], [10.238, 10.426, 13.481], [7.186, 9.444, 6.922], [3.03, 9.273, 18.161], [4.292, 9.907, 23.488], [4.325, 1.278, 19.872], [1.126, 0.015, 18.06], [9.528, 2.261, 21.487], [7.788, 7.467, 23.443], [7.794, 9.91, 23.491], [6.039, 3.508, 23.071], [7.948, 4.924, 18.365], [7.791, 0.85, 21.966], [0.648, 8.793, 18.91], [7.877, 6.179, 19.853], [4.29, 2.214, 23.438], [7.419, 7.809, 16.763], [4.294, 6.095, 21.965], [9.541, 10.231, 21.677], [8.282, 3.631, 15.13], [4.289, 4.658, 23.496], [9.555, 1.06, 17.708], [2.534, 2.254, 21.486], [0.794, 4.654, 23.501], [9.536, 7.508, 21.485], [6.043, 10.232, 21.674], [0.712, 0.994, 19.8], [7.832, 3.454, 19.686], [2.57, 1.46, 17.826], [2.384, 7.68, 19.378], [8.923, 6.545, 17.493], [2.953, 4.093, 17.653], [6.044, 8.76, 23.063], [6.037, 2.258, 21.483], [4.062, 8.441, 16.65], [7.789, 4.659, 23.5], [9.674, 2.426, 19.353], [3.803, 10.048, 15.459], [0.784, 2.212, 23.441], [9.538, 3.509, 23.075], [6.011, 2.39, 19.453], [6.043, 4.979, 21.681], [6.23, 4.369, 17.468], [7.791, 6.098, 21.971], [7.697, 0.948, 19.63], [9.495, 3.802, 17.773], [2.545, 8.757, 23.064], [0.795, 6.092, 21.968], [6.444, 3.127, 15.776], [7.876, 8.911, 18.446], [2.55, 7.504, 21.479], [7.784, 2.216, 23.444], [4.298, 7.465, 23.436], [9.542, 4.982, 21.688], [2.828, 2.698, 19.38], [4.291, 0.846, 21.963], [9.335, 8.629, 14.305], [4.573, 3.834, 19.512], [4.8, 2.071, 14.786], [0.93, 3.507, 19.394], [0.8, 7.463, 23.435], [6.13, 1.713, 17.558], [2.543, 4.976, 21.678], [9.542, 8.761, 23.068], [2.957, 4.003, 13.492], [1.139, 2.898, 15.067], [0.792, 9.904, 23.494], [7.636, 0.248, 17.663], [4.407, 5.411, 18.14], [4.058, 6.444, 19.78], [2.539, 10.228, 21.675], [0.79, 0.844, 21.968], [2.54, 3.508, 23.071], [5.534, 6.962, 17.148], [6.044, 7.507, 21.479], [2.762, 1.418, 15.769], [1.006, 0.31, 16.089], [0.914, 5.085, 17.686], [4.5, 5.591, 13.273], [9.575, 6.91, 12.898], [5.814, 0.076, 14.815], [9.698, 1.547, 15.312], [0.637, 7.984, 15.111], [5.942, 4.747, 14.669], [7.976, 5.333, 13.852], [6.042, 9.379, 16.599], [9.369, 7.712, 19.378], [7.945, 7.169, 14.924], [4.016, 2.054, 12.704], [7.437, 1.228, 15.593], [3.412, 7.296, 14.95], [5.796, 7.211, 9.841], [0.838, 6.358, 19.658], [8.727, 9.418, 16.024], [2.825, 6.774, 17.572]]}, "notes_on_the_results": {"known_limit": "Where our DFT code holds a lanthanide's 4f shell in the core, it uses pslibrary's PAW files with an added f projector. That projector was set by agreement with VASP, so a repeat in VASP isn't wholly independent. "}, "run_times": ["melt and quench of 2 cells with the learned potential PET-MAD, 64 runs (164 atoms): 2,552 to 5,030 s each on 4 vCPUs (AMD EPYC, Intel Xeon).", "r²SCAN relaxation in our DFT code, 128 runs (164 atoms): 147 to 1,136 s each on 16 vCPUs (AMD EPYC, Intel Xeon).", "HSE06 single point in our DFT code, 4 runs (164 atoms): 464 to 1,301 s each on 16 vCPUs (AMD EPYC, Intel Xeon)."]}